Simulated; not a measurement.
{"formula": "La2RhIr3Sb4", "space_group": "P-4m2", "property": "altermagnetism and spin splitting", "method": {"name": "r²SCAN", "program": "dft", "known_error": "Its classing of a given order agreed with a second analysis for all 137 antiferromagnets in our tests, so it is as sure as the calculated order and structure."}, "notes": ["The values leave out spin–orbit coupling.", "The remaining notes are on the crystal's structure and ground state.", "The magnetic orders were compared without spin–orbit coupling, which is strong on Rh, and can change which is lowest."], "caution": "The crystal's structure or ground state is in some doubt; see the notes after the results.", "values": {"is_altermagnet": false, "largest_spin_moment_within_a_sphere_μB": 0.44}, "structure": {"cell": {"a": 4.585, "c": 10.428}, "sites": [["La", "2g", 0, 0.5, 0.2478], ["Rh", "1a", 0, 0, 0], ["Ir", "1b", 0.5, 0.5, 0], ["Ir", "2g", 0, 0.5, 0.6202], ["Sb", "1c", 0.5, 0.5, 0.5], ["Sb", "1d", 0, 0, 0.5], ["Sb", "2g", 0, 0.5, 0.8695]], "relaxed_in": "r²SCAN", "starting_structure": "a calculated one from the Alexandria database"}, "ground_state": {"method": "r²SCAN", "program": "dft", "energy_above_hull_meV_per_atom": 6, "magnetic_order": "antiferromagnetic", "kind_of_order_is_decided_in_this_method": false}, "notes_on_the_results": {"notes": ["In the calculated order, spins are parallel out to 10.25 Å, and opposed in all of the Ir1–Ir1 pairs at 10.43 Å and in all of the Rh–Rh pairs at 10.43 Å. An element's sites are numbered as they come in the structure. The real crystal's pattern can be another.", "It isn't an altermagnet, since a translation takes one spin's atoms to the other's, which makes the two spins' bands the same at every k-point. None of the orders that were searched is one.", "The remaining notes are on the crystal's structure and ground state.", "The magnetic order is undecided, since the lowest states are too close to rank with confidence. DFT often gives a metal weak moments that the real one lacks, so this one's may not be real."]}}